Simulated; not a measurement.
{"formula": "Li3Cr2UTe6", "space_group": "C2/m", "property": "magnetic ground state among collinear orders", "method": {"name": "r²SCAN+rVV10", "program": "dft", "known_error": "On compounds of Ce, Yb and the actinides in our tests, it told rightly whether a magnet has a net moment or is an antiferromagnet in 29 of 41, and gave moments to 30 of 43 that have no magnetic order. Its competing phases and elements may have used any of our builds. Put on one zero, their energies agreed within 0.13 meV per atom in nine of ten, but about one magnetic run in fifty ended in another state."}, "notes": ["The moments are spins alone, and a site's is that within a sphere whose radius is about 0.4 of its atom's shortest bond.", "A label such as Te1 counts that element's sites, in the structure's order.", "The values with spin–orbit coupling rest on a further run, with no atom moved and the spins started along c. All the others leave it out. A small change in an actinide's spin doesn't show that the coupling matters little.", "The polarisation is averaged over about 0.1 eV.", "A partly filled 5f shell has several states in r²SCAN, and a calculation can end in one that is up to 0.1 eV per atom above the lowest, with another gap and another ranking of the magnetic orders. In our tests, r²SCAN's volumes for metals with moments on uranium ran from 4% too small to 7% too large.", "The moments on uranium are the spins alone, without the orbital moment, which opposes the spin and is usually as large or larger. The real moments on uranium, and their order, may be quite different, and in many such metals they vanish.", "r²SCAN+rVV10 can give a metal moments that are too large, or that the real one lacks, and can choose the wrong order."], "caution": "Some of these results are doubtful; see the notes after them.", "structure": {"cell": {"a": 7.124, "b": 12.322, "c": 7.298, "beta": 108.94}, "sites": [["Li", "2a", 0, 0, 0], ["Li", "4g", 0, 0.3414, 0], ["Cr", "4h", 0, 0.1673, 0.5], ["U", "2d", 0, 0.5, 0.5], ["Te", "4i", 0.2181, 0, 0.7406], ["Te", "8j", 0.2391, 0.1812, 0.26]], "relaxed_in": "r²SCAN+rVV10", "starting_structure": "a calculated one from the Alexandria database"}, "values": {"magnetic_order": "ferromagnetic", "kind_of_order_is_decided_in_this_method": false, "net_moment_μB_per_formula_unit": 9.0, "magnetisation_T": 0.35, "site_moments_μB": {"Cr": 3.39, "U": 2.48, "Te1": -0.12, "Te2": -0.12}, "spin_polarisation_at_fermi_level_percent": 100, "whole_band_gap_of_the_insulating_spin_eV": 1.6, "with_spin_orbit": {"sizes_of_spin_moments_μB": {"Cr": 3.42, "U": 2.31}, "net_spin_moment_μB_per_formula_unit": 8.92}, "without_it_on_the_same_k_points": {"sizes_of_spin_moments_μB": {"Cr": 3.39, "U": 2.48}, "net_spin_moment_μB_per_formula_unit": 9.0}, "list_of_orders": [{"order": "parallel spins", "energy_meV_per_magnetic_atom": 0}, {"order": "spins opposed in none of the Cr–U pairs at 4.10 Å, none of the Cr–Cr pairs at 4.10 Å, half at 7.30 Å and half of the U–U pairs at 7.30 Å", "energy_meV_per_magnetic_atom": 1.4}, {"order": "spins opposed in none of the Cr–U pairs at 4.10 Å, none of the Cr–Cr pairs at 4.10 Å, all at 7.30 Å and all of the U–U pairs at 7.30 Å", "energy_meV_per_magnetic_atom": 2.5}, {"order": "spins opposed in all of the Cr–U pairs at 4.10 Å, all of the Cr–Cr pairs at 4.10 Å, half at 7.30 Å and none of the U–U pairs at 7.30 Å", "energy_meV_per_magnetic_atom": 65}, {"order": "Cr opposed to U (spins opposed in all of the Cr–U pairs at 4.10 Å, none of the Cr–Cr pairs at 4.10 Å, none at 7.30 Å and none of the U–U pairs at 7.30 Å)", "energy_meV_per_magnetic_atom": 131}]}, "ground_state": {"method": "r²SCAN+rVV10", "program": "dft", "energy_above_hull_meV_per_atom": 32}, "notes_on_the_results": {"notes": ["By their coarse meshes of k-points, the list's energies can be several meV off.", "The magnetic order is undecided, since the lowest states are too close to rank with confidence. One of them has opposed spins and no net moment, and the values are for another.", "This is the lowest state found from 17 collinear starts. The list's distances and energies, per Cr or U atom, are from rougher runs with fewer k-points, on the structure relaxed from parallel spins. With the full k-points, and relaxed only where that promised a gain, the best other state of short period (spins opposed in none of the Cr–U pairs at 4.10 Å, none of Cr–Cr at 4.10 Å, all at 7.30 Å and all of U–U at 7.30 Å) lies 2.6 meV per Cr or U atom higher. An order that turns over less often, as with two layers up and two down, or unevenly, as with one spin in four, lies closer to parallel spins, at +1.5 meV per Cr or U atom with the full k-points, but isn't counted as the best other state. The list leaves out further states, from +59 up.", "It is a half-metal, with its gap in the minority spin. DFT can miss strong correlation in the 5f bands of uranium, so the real states at the Fermi level may be quite different.", "The ground state's bands, in r²SCAN+rVV10, touch or overlap only slightly, and that functional can close a real gap.", "Spin–orbit coupling takes the ground state's density of states at the Fermi level from 0.09 to 0.12 per eV per atom."]}}